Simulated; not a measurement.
{"formula": "BaIr2SnSb", "space_group": "P2_1/m", "property": "relaxed structure and formation energy", "method": {"name": "r²SCAN", "program": "our DFT code", "known_error": "On compounds other than oxides and halides in our tests, it missed measured formation enthalpies by 0.06 eV per atom and volumes by 1.6% on average. Its competing phases and elements may have used any of our builds. Put on one zero, their energies agreed within 0.13 meV per atom in nine of ten, but about one magnetic run in fifty ended in another state."}, "notes": ["DFT took every step of the relaxation. No distortion of lower symmetry was looked for, except any that an order of spins or orbitals brings, so the crystal may be unstable against one.", "The values with spin–orbit coupling rest on a further run, with no atom moved. All the others leave it out. In our tests on six compounds, our DFT code and VASP differed by 0.01 eV per atom on average in the coupling's effect on the formation energy.", "The hull is built from a list of measured and predicted phases of these elements, in the same method. Most of those were relaxed by a learned potential and then loosely by DFT, which in a few left the potential's cell as it was.", "In our tests the cohesive energies of 22 transition metals missed by 0.4 eV per atom on average, and a compound carries its elements' errors in proportion.", "The states at the Fermi level are averaged over about 0.1 eV.", "A label such as Ir1 counts that element's sites, in the structure's order.", "The formation energy is relative to bcc Ba, fcc Ir, grey Sn and rhombohedral Sb.", "Our list of phases has no other structure of this formula, so none was compared.", "r²SCAN puts grey tin, the reference for Sn, about 0.1 eV per atom too far below white tin, the metal (against the real difference in Mehl et al., arXiv:2010.07168). So a metal's formation energy can be about 0.1 eV too high for each Sn atom, as our fit to measured intermetallics also finds, with a wide scatter. That changes its energy above the hull only where elemental Sn is a competing phase."], "values": {"formation_energy_eV_per_atom": -0.524, "energy_above_hull_meV_per_atom": 76, "cohesive_energy_eV_per_atom": 4.94, "band_gap_eV": 0.0, "states_at_fermi_level_per_eV_per_atom": 0.7, "unenhanced_sommerfeld_coefficient_mJ_per_K2_per_mol_of_atoms": 1.65, "density_g_per_cm3": 10.86, "volume_Å3_per_atom": 23.3, "magnetic_order": "none", "formation_energy_with_spin_orbit_eV_per_atom": -0.507, "band_gap_with_spin_orbit_eV": 0.0, "states_at_fermi_level_with_spin_orbit_per_eV_per_atom": 0.67, "dimensions_of_bonding": 3, "is_polar": false, "nearest_neighbours_Å": {"Ir–Sb": 2.65, "Ir–Sn": 2.7, "Ba–Ir": 3.22}, "neighbours": {"Ba": "8 Ir at 3.22 to 3.82 Å, 4 Sb (2 at 3.51 and 2 at 3.65 Å) and 4 Sn (2 at 3.53, 1 at 3.60 and 1 at 3.62 Å) [1 more Sb at 3.93 Å]", "Ir1": "1 Sb at 2.69 Å, 4 Sn (2 at 2.70, 1 at 2.73 and 1 at 2.74 Å) and 4 Ba (2 at 3.53 and 2 at 3.58 Å)", "Ir2": "4 Sb (2 at 2.65, 1 at 2.68 and 1 at 2.76 Å), 2 Ir at 2.91 Å and 4 Ba (1 at 3.22, 2 at 3.55 and 1 at 3.82 Å) [2 more Ir at 3.76 Å]", "Sn": "4 Ir (2 at 2.70, 1 at 2.73 and 1 at 2.74 Å), 4 Sn (2 at 3.28 and 2 at 3.32 Å) and 4 Ba (2 at 3.53, 1 at 3.60 and 1 at 3.62 Å) [distorted cuboctahedron]", "Sb": "5 Ir at 2.65 to 2.76 Å and 4 Ba (2 at 3.51 and 2 at 3.65 Å) [1 more Ba at 3.93 Å]"}, "shortest_distances_of_other_pairs_Å": {"Sb–Sb": 3.9}, "lowest_mixture_of_other_formulas": [{"formula": "IrSn", "space_group": "P6_3/mmc", "share_of_atoms": 0.4, "formation_energy_eV_per_atom": -0.253, "structure_is_from": "the Materials Project"}, {"formula": "Ba5Sb4", "space_group": "Cmce", "share_of_atoms": 0.36, "formation_energy_eV_per_atom": -1.313, "structure_is_from": "the Materials Project"}, {"formula": "Ir", "share_of_atoms": 0.18}, {"formula": "IrSb2", "space_group": "P2_1/c", "share_of_atoms": 0.06, "formation_energy_eV_per_atom": -0.434, "structure_is_from": "the Materials Project"}], "energy_above_that_mixture_meV_per_atom": 76}, "structure": {"cell": {"a": 4.74, "b": 4.597, "c": 10.7, "beta": 91.88}, "sites": [["Ba", "2e", 0.2369, 0.25, 0.2472], ["Ir", "2e", 0.2632, 0.25, 0.6295], ["Ir", "2e", 0.8134, 0.25, 0.0059], ["Sn", "2e", 0.7528, 0.25, 0.5021], ["Sb", "2e", 0.295, 0.25, 0.8812]], "relaxed_in": "r²SCAN", "before_relaxation": {"source": "a calculated one from the Open Quantum Materials Database", "space_group": "P2_1/m", "cell": {"a": 4.763, "b": 4.63, "c": 10.827, "beta": 91.65}, "sites": [["Ba", "2e", 0.2398, 0.25, 0.2467], ["Ir", "2e", 0.2607, 0.25, 0.63], ["Ir", "2e", 0.8077, 0.25, 0.0047], ["Sn", "2e", 0.7521, 0.25, 0.5023], ["Sb", "2e", 0.2902, 0.25, 0.8803]]}}, "notes_on_the_results": {"notes": ["No lower state came from starting with parallel or opposed spins."]}, "run_times": {"relaxation_and_ground_state": ["The learned potential PET-MAD, first guess at the structure, which DFT may not use (10 atoms): 17 s on 4 vCPUs (AMD EPYC).", "Our DFT code, r²SCAN single point, 7 runs (10 atoms): from 13 s (128 k-points, light settings) to 54 s (128 k-points, spin-polarised, light settings) on 4 vCPUs (AMD EPYC), summing to 2.9 min.", "Our DFT code, r²SCAN single point, 15 runs: from 10 s (10 atoms, 144 k-points, spin-polarised, light settings) to 35 s (20 atoms, 72 k-points, spin-polarised, light settings) on 16 vCPUs (AMD EPYC), summing to 5.4 min.", "Our DFT code, r²SCAN relaxation, 16 runs: from 10 s (10 atoms, 60 k-points, 5 steps) to 4.0 min (20 atoms, 96 k-points, spin-polarised, 12 steps) on 16 vCPUs (AMD EPYC), summing to 17 min.", "Our DFT code, r²SCAN single point with band energies (10 atoms, 196 k-points, bands at 266 k-points): 15 s on 16 vCPUs (AMD EPYC).", "Our DFT code, r²SCAN single point with density of states (10 atoms, 96 k-points, 768-point k-mesh for the density of states): 30 s on 16 vCPUs (AMD EPYC).", "Our DFT code, r²SCAN+SOC single point with density of states (10 atoms, 96 k-points, 768-point k-mesh for the density of states): 66 s on 16 vCPUs (AMD EPYC).", "Together these used 6.6 vCPU-hours."]}}